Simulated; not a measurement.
{"material": "CuPd(110) on NiSi(011) (MnP structure)", "family": "metal films on ceramics with which they would react", "design": {"metal": "CuPd(110)", "substrate": "NiSi(011)"}, "interface": "CuPd(110) on NiSi(011) (MnP structure)", "metal_structure": "caesium chloride", "model": "A clean film on a clean face, at 0 K. It is strained to a common cell with at least six of its atoms to a layer, and never to a smaller one or a multiple of that, even where the two lattices match, so it usually meets the face at many different sites. The work of adhesion is the work to part them, or twice the metal's surface energy if that is less. The contact angle follows from it by the Young–Dupré equation.", "method": "r²SCAN+rVV10 with PAW at 450 eV, in the DFT code. The learned potential PET-MAD searched for the face's reconstruction and the film's placing, and DFT relaxed the lowest that it found, with the ceramic's lower half held and the film's outer layers rigid. There is no dipole correction. Each material's crystal and surface energy, and an insulator's band edges, were calculated once beforehand, and aren't among this design's timed runs.", "check_against_measurements": {"summary": "This method failed its check. On 45 pairs that would react, changes in the work of adhesion were 1.3 J/m² from those of liquid drops, mostly read at second hand, where 0.45 was allowed and predicting none gives 0.94. Under half of the large changes had the right sign. The drops' works were divided by 0.78, for temperature. A real drop lies on the products of its reaction, while this film lies on the unreacted crystal. The angle was not scored, and the height and any barrier are unchecked.", "properties": {}}, "warnings": ["The film is perfectly ordered, and none of its elements is let gather at a face. Its contact angle is only formal."], "work_of_adhesion_J_per_m2": 3.62, "work_to_part_J_per_m2": 3.62, "work_to_part_before_sides_relax_J_per_m2": 3.81, "work_to_part_by_PET_MAD_J_per_m2": 3.07, "given_back_as_sides_relax_J_per_m2": {"film": 0.14, "ceramic": 0.05}, "contact_angle_degrees": 31, "metal_surface_energy_J_per_m2": 1.95, "ceramic_surface_energy_mean_of_both_faces_J_per_m2": 1.97, "first_layer_above_highest_ceramic_atom_angstrom": 1.6, "first_layer_to_nearest_ceramic_atom": {"Cu–Si": {"least_angstrom": 2.22, "mean_angstrom": 2.43, "film_atoms": 8, "film_atoms_near_the_least": 7, "near_means_within_angstrom": 0.35}, "Cu–Ni": {"least_angstrom": 2.64, "mean_angstrom": 2.83, "film_atoms": 8, "film_atoms_near_the_least": 6, "near_means_within_angstrom": 0.35}, "Pd–Si": {"least_angstrom": 2.27, "mean_angstrom": 2.36, "film_atoms": 8, "film_atoms_near_the_least": 8, "near_means_within_angstrom": 0.35}, "Pd–Ni": {"least_angstrom": 2.66, "mean_angstrom": 2.77, "film_atoms": 8, "film_atoms_near_the_least": 8, "near_means_within_angstrom": 0.35}}, "in_the_top_angstrom_of_a_cell_of_the_bare_face": "2 Si and 4 Ni", "area_angstrom2": 99.2, "film_principal_strains": [0.0434, -0.0448], "angle_as_laid_between_film_shortest_in_plane_bond_and_face_shortest_repeat_degrees": 0.0, "k_mesh": [5, 2, 1], "crystals": ["NiSi is indexed in Pnma, with a = 5.106 Å, b = 3.337 Å, c = 5.549 Å, as DFT relaxed it. It started from the Crystallography Open Database's entry 2300558, which PET-MAD relaxed first.", "CuPd is indexed in Pm-3m, with a = 2.966 Å, as DFT relaxed it. It started from the Crystallography Open Database's entry 9008813, which PET-MAD relaxed first."], "structure_relaxed_by_PET_MAD": {"cell_angstrom": [[5.106, 0.0, 0.0], [0.0, 19.424, 0.0], [0.0, 0.0, 26.441]], "elements": ["Si", "Si", "Si", "Si", "Si", "Si", "Ni", "Ni", "Ni", "Ni", "Ni", "Ni", "Ni", "Ni", "Ni", "Ni", "Ni", "Ni", "Si", "Si", "Si", "Si", "Si", "Si", "Si", "Si", "Si", "Si", "Si", "Si", "Ni", "Ni", "Ni", "Ni", "Ni", "Ni", "Ni", "Ni", "Ni", "Ni", "Ni", "Ni", "Si", "Si", "Si", "Si", "Si", "Si", "Si", "Si", "Si", "Si", "Si", "Si", "Ni", "Ni", "Ni", "Ni", "Ni", "Ni", "Ni", "Ni", "Ni", "Ni", "Ni", "Ni", "Si", "Si", "Si", "Si", "Si", "Si", "Pd", "Pd", "Pd", "Pd", "Pd", "Pd", "Pd", "Pd", "Cu", "Cu", "Cu", "Cu", "Cu", "Cu", "Cu", "Cu", "Pd", "Pd", "Pd", "Pd", "Pd", "Pd", "Pd", "Pd", "Cu", "Cu", "Cu", "Cu", "Cu", "Cu", "Cu", "Cu", "Pd", "Pd", "Pd", "Pd", "Pd", "Pd", "Pd", "Pd", "Cu", "Cu", "Cu", "Cu", "Cu", "Cu", "Cu", "Cu", "Pd", "Pd", "Pd", "Pd", "Pd", "Pd", "Pd", "Pd", "Cu", "Cu", "Cu", "Cu", "Cu", "Cu", "Cu", "Cu"], "positions_angstrom": [[3.425, 2.811, 5.5], [3.425, 9.286, 5.5], [3.425, 15.76, 5.5], [4.239, 6.049, 5.501], [4.239, 12.524, 5.501], [4.239, 18.999, 5.501], [0.003, 1.52, 6.281], [0.003, 7.994, 6.281], [0.003, 14.469, 6.281], [2.553, 4.756, 6.278], [2.553, 11.231, 6.278], [2.553, 17.706, 6.278], [5.042, 4.122, 6.485], [5.042, 10.596, 6.485], [5.042, 17.071, 6.485], [2.62, 0.884, 6.486], [2.62, 7.359, 6.486], [2.62, 13.834, 6.486], [0.93, 6.051, 7.211], [0.93, 12.526, 7.211], [0.93, 19.001, 7.211], [1.627, 2.815, 7.211], [1.627, 9.289, 7.211], [1.627, 15.764, 7.211], [3.5, 4.282, 8.248], [3.5, 10.757, 8.248], [3.5, 17.232, 8.248], [4.16, 1.044, 8.248], [4.16, 7.519, 8.248], [4.16, 13.994, 8.248], [0.041, 2.973, 8.989], [0.041, 9.448, 8.989], [0.041, 15.923, 8.989], [2.513, 6.211, 8.989], [2.513, 12.686, 8.989], [2.513, 19.161, 8.989], [5.076, 5.637, 9.33], [5.08, 12.136, 9.338], [5.086, 18.603, 9.332], [2.581, 2.419, 9.322], [2.579, 8.897, 9.311], [2.587, 15.358, 9.328], [0.927, 1.104, 10.104], [0.908, 7.572, 10.08], [0.95, 14.052, 10.161], [1.6, 4.32, 10.168], [1.612, 10.813, 10.123], [1.634, 17.276, 10.13], [4.159, 2.723, 11.095], [4.19, 9.179, 11.077], [4.165, 15.66, 11.105], [3.473, 5.877, 11.098], [3.512, 12.432, 11.106], [3.467, 18.859, 11.085], [0.05, 4.625, 11.938], [0.058, 11.106, 11.9], [0.088, 17.609, 11.808], [2.49, 1.402, 11.791], [2.485, 7.86, 11.713], [2.5, 14.363, 11.921], [2.58, 4.026, 12.208], [2.605, 10.45, 12.119], [2.607, 16.993, 12.188], [5.064, 0.738, 12.112], [5.02, 7.246, 12.109], [5.09, 13.743, 12.196], [0.835, 2.666, 12.84], [0.89, 9.151, 12.823], [0.823, 15.758, 12.864], [1.687, 6.064, 12.87], [1.725, 12.39, 12.835], [1.764, 19.005, 12.976], [5.182, 5.719, 14.575], [6.876, 22.801, 14.787], [6.235, 10.711, 14.573], [7.654, 8.163, 14.358], [3.53, 12.974, 14.288], [5.521, 17.785, 14.516], [7.323, 15.475, 14.681], [3.285, 20.377, 14.388], [5.058, 8.219, 14.685], [7.79, 5.721, 14.839], [6.039, 13.241, 14.734], [3.7, 10.466, 14.59], [4.677, 15.308, 14.744], [5.802, 20.391, 14.626], [8.123, 17.863, 14.667], [4.271, 22.768, 14.457], [6.443, 7.089, 16.728], [3.486, 4.538, 16.794], [7.579, 11.916, 16.691], [4.672, 9.507, 16.796], [5.883, 14.362, 16.88], [7.024, 19.202, 16.682], [3.963, 16.737, 16.768], [5.238, 21.642, 16.752], [3.88, 7.072, 16.659], [6.013, 4.646, 16.82], [4.994, 11.98, 16.622], [7.25, 9.444, 16.692], [3.342, 14.264, 16.721], [4.462, 19.219, 16.604], [6.515, 16.779, 16.768], [7.823, 21.552, 16.78], [4.93, 5.842, 18.843], [6.845, 22.838, 18.843], [6.207, 10.698, 18.843], [8.121, 8.27, 18.843], [4.292, 13.126, 18.843], [5.568, 17.982, 18.843], [7.483, 15.554, 18.843], [3.653, 20.41, 18.843], [5.568, 8.27, 18.843], [7.483, 5.842, 18.843], [6.845, 13.126, 18.843], [3.653, 10.698, 18.843], [4.93, 15.554, 18.843], [6.207, 20.41, 18.843], [8.122, 17.982, 18.843], [4.292, 22.838, 18.843], [6.526, 7.056, 20.941], [3.334, 4.628, 20.941], [7.802, 11.912, 20.941], [4.611, 9.484, 20.941], [5.888, 14.34, 20.941], [7.164, 19.196, 20.941], [3.972, 16.768, 20.941], [5.249, 21.624, 20.941], [3.973, 7.056, 20.941], [5.888, 4.628, 20.941], [5.249, 11.912, 20.941], [7.164, 9.484, 20.941], [3.334, 14.34, 20.941], [4.611, 19.196, 20.941], [6.526, 16.768, 20.941], [7.802, 21.624, 20.941]]}, "structure_relaxed_by_DFT": {"cell_angstrom": [[5.106, 0.0, 0.0], [0.0, 19.424, 0.0], [0.0, 0.0, 26.441]], "elements": ["Si", "Si", "Si", "Si", "Si", "Si", "Ni", "Ni", "Ni", "Ni", "Ni", "Ni", "Ni", "Ni", "Ni", "Ni", "Ni", "Ni", "Si", "Si", "Si", "Si", "Si", "Si", "Si", "Si", "Si", "Si", "Si", "Si", "Ni", "Ni", "Ni", "Ni", "Ni", "Ni", "Ni", "Ni", "Ni", "Ni", "Ni", "Ni", "Si", "Si", "Si", "Si", "Si", "Si", "Si", "Si", "Si", "Si", "Si", "Si", "Ni", "Ni", "Ni", "Ni", "Ni", "Ni", "Ni", "Ni", "Ni", "Ni", "Ni", "Ni", "Si", "Si", "Si", "Si", "Si", "Si", "Pd", "Pd", "Pd", "Pd", "Pd", "Pd", "Pd", "Pd", "Cu", "Cu", "Cu", "Cu", "Cu", "Cu", "Cu", "Cu", "Pd", "Pd", "Pd", "Pd", "Pd", "Pd", "Pd", "Pd", "Cu", "Cu", "Cu", "Cu", "Cu", "Cu", "Cu", "Cu", "Pd", "Pd", "Pd", "Pd", "Pd", "Pd", "Pd", "Pd", "Cu", "Cu", "Cu", "Cu", "Cu", "Cu", "Cu", "Cu", "Pd", "Pd", "Pd", "Pd", "Pd", "Pd", "Pd", "Pd", "Cu", "Cu", "Cu", "Cu", "Cu", "Cu", "Cu", "Cu"], "positions_angstrom": [[3.425, 2.811, 5.5], [3.425, 9.286, 5.5], [3.425, 15.76, 5.5], [4.239, 6.049, 5.501], [4.239, 12.524, 5.501], [4.239, 18.999, 5.501], [0.003, 1.52, 6.281], [0.003, 7.994, 6.281], [0.003, 14.469, 6.281], [2.553, 4.756, 6.278], [2.553, 11.231, 6.278], [2.553, 17.706, 6.278], [5.042, 4.122, 6.485], [5.042, 10.596, 6.485], [5.042, 17.071, 6.485], [2.62, 0.884, 6.486], [2.62, 7.359, 6.486], [2.62, 13.834, 6.486], [0.93, 6.051, 7.211], [0.93, 12.526, 7.211], [0.93, 19.001, 7.211], [1.627, 2.815, 7.211], [1.627, 9.289, 7.211], [1.627, 15.764, 7.211], [3.5, 4.282, 8.248], [3.5, 10.757, 8.248], [3.5, 17.232, 8.248], [4.16, 1.044, 8.248], [4.16, 7.519, 8.248], [4.16, 13.994, 8.248], [0.041, 2.973, 8.989], [0.041, 9.448, 8.989], [0.041, 15.923, 8.989], [2.513, 6.211, 8.989], [2.513, 12.686, 8.989], [2.513, 19.161, 8.989], [5.072, 5.629, 9.309], [5.076, 12.126, 9.328], [5.079, 18.594, 9.318], [2.585, 2.412, 9.312], [2.582, 8.887, 9.299], [2.592, 15.353, 9.315], [0.937, 1.094, 10.083], [0.918, 7.562, 10.06], [0.962, 14.043, 10.133], [1.593, 4.316, 10.137], [1.61, 10.808, 10.096], [1.623, 17.275, 10.11], [4.172, 2.672, 11.098], [4.197, 9.133, 11.07], [4.174, 15.616, 11.108], [3.474, 5.846, 11.087], [3.507, 12.382, 11.106], [3.467, 18.83, 11.085], [0.049, 4.588, 11.916], [0.067, 11.062, 11.868], [0.081, 17.572, 11.818], [2.496, 1.37, 11.788], [2.497, 7.824, 11.711], [2.512, 14.317, 11.895], [2.578, 3.98, 12.144], [2.606, 10.405, 12.07], [2.602, 16.958, 12.135], [5.074, 0.693, 12.068], [5.036, 7.194, 12.061], [5.104, 13.683, 12.138], [0.836, 2.628, 12.807], [0.89, 9.11, 12.778], [0.835, 15.698, 12.82], [1.698, 6.007, 12.824], [1.745, 12.344, 12.817], [1.766, 18.963, 12.948], [5.226, 5.695, 14.522], [6.892, 22.803, 14.722], [6.126, 10.689, 14.509], [7.547, 8.151, 14.35], [3.546, 12.97, 14.251], [5.56, 17.75, 14.496], [7.341, 15.465, 14.624], [3.305, 20.356, 14.329], [4.947, 8.195, 14.608], [7.843, 5.717, 14.778], [6.056, 13.234, 14.688], [3.585, 10.446, 14.582], [4.698, 15.301, 14.714], [5.83, 20.374, 14.588], [8.163, 17.845, 14.607], [4.29, 22.75, 14.438], [6.434, 7.09, 16.649], [3.485, 4.515, 16.72], [7.538, 11.921, 16.598], [4.672, 9.486, 16.722], [5.876, 14.353, 16.808], [7.038, 19.18, 16.609], [3.968, 16.731, 16.698], [5.231, 21.632, 16.679], [3.878, 7.046, 16.613], [6.011, 4.642, 16.747], [4.951, 11.971, 16.546], [7.242, 9.455, 16.627], [3.335, 14.258, 16.656], [4.476, 19.206, 16.543], [6.522, 16.759, 16.706], [7.814, 21.536, 16.696], [4.926, 5.835, 18.756], [6.841, 22.832, 18.756], [6.203, 10.691, 18.756], [8.118, 8.263, 18.756], [4.288, 13.119, 18.756], [5.565, 17.975, 18.756], [7.48, 15.547, 18.756], [3.65, 20.404, 18.756], [5.565, 8.263, 18.756], [7.48, 5.835, 18.756], [6.841, 13.119, 18.756], [3.65, 10.691, 18.756], [4.926, 15.547, 18.756], [6.203, 20.403, 18.756], [8.118, 17.975, 18.756], [4.288, 22.832, 18.756], [6.522, 7.049, 20.854], [3.331, 4.621, 20.854], [7.799, 11.905, 20.854], [4.607, 9.477, 20.854], [5.884, 14.333, 20.854], [7.16, 19.189, 20.854], [3.969, 16.761, 20.854], [5.246, 21.618, 20.854], [3.969, 7.049, 20.854], [5.884, 4.621, 20.854], [5.246, 11.905, 20.854], [7.16, 9.477, 20.854], [3.331, 14.333, 20.854], [4.607, 19.189, 20.854], [6.522, 16.761, 20.854], [7.799, 21.618, 20.854]]}, "notes_on_the_results": {"warnings": ["By PET-MAD's energies of known phases, these two would react, by 0.15 eV an atom. This is their contact before any new phase has grown."]}, "run_times": ["search of a film's placings with PET-MAD (136 atoms): 133 s on 16 vCPUs (Intel Xeon).", "r²SCAN+rVV10 relaxation of a slab, 5 runs (64 to 136 atoms): 109 to 1,024 s each on 16 vCPUs (Intel Xeon)."]}